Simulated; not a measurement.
{"formula": "SrGd2O4", "space_group": "Pnma", "property": "shifts of the vibrations at Γ with pressure", "method": {"name": "harmonic modes at Γ, from force constants by displacements in r²SCAN, in cells with 2% less and more volume, with the shape and atoms relaxed, in the same magnetic order", "program": "The DFT code, with our own scripts for the modes and their slopes", "known_error": "We haven't tested a magnet's slopes against measurement, but in 14 insulators without moments, half of 62 measured slopes, all under 10 cm⁻¹ per GPa, were met within 0.4."}, "notes": ["A Grüneisen parameter is −d ln ν/d ln V, and a slope is that times the frequency over the bulk modulus, both at zero pressure and 0 K.", "In our tests, two codes' Grüneisen parameters differed by up to 0.15 for lines above 170 cm⁻¹, and mostly by up to 0.4 for those from 90 to 150, and none under 90 was compared. For a line near 90 cm⁻¹ that pressure softens fast, they were −5.9 and −4.4.", "Polar modes are taken at their transverse frequencies.", "The remaining notes are on the crystal's structure and ground state.", "The gap in r²SCAN is typically 20 to 30% too narrow, by our tests.", "r²SCAN can choose the wrong magnetic order, or give one to a crystal that really has none."], "structure": {"cell": {"a": 10.13, "b": 3.47, "c": 12.055}, "sites": [["Sr", "4c", 0.2507, 0.25, 0.1487], ["Gd", "4c", 0.4177, 0.25, 0.3888], ["Gd", "4c", 0.4255, 0.25, 0.8876], ["O", "4c", 0.0094, 0.25, 0.284], ["O", "4c", 0.1302, 0.25, 0.5185], ["O", "4c", 0.2145, 0.25, 0.8195], ["O", "4c", 0.4274, 0.25, 0.5793]], "relaxed_in": "r²SCAN", "starting_structure": "a measured one from the Crystallography Open Database"}, "values": {"highest_mode_slope_cm-1_per_GPa": 3.8, "highest_mode_gruneisen_parameter": 0.64, "least_gruneisen_parameter_of_modes_from_50_cm-1": -0.7, "modes": [{"frequency_cm-1": 53, "symmetry": "B3u", "allowed_in": "infrared", "gruneisen_parameter": 4.3, "slope_cm-1_per_GPa": 2.3, "kinetic_energy_and_motion": "Gd 68%, O 27%"}, {"frequency_cm-1": 57, "symmetry": "Au", "allowed_in": "neither Raman nor infrared", "gruneisen_parameter": 3.5, "slope_cm-1_per_GPa": 2.0, "kinetic_energy_and_motion": "Gd 81%"}, {"frequency_cm-1": 58, "symmetry": "Ag", "allowed_in": "Raman", "gruneisen_parameter": -0.7, "slope_cm-1_per_GPa": -0.4, "kinetic_energy_and_motion": "Gd 79%"}, {"frequency_cm-1": 70, "symmetry": "B1g", "allowed_in": "Raman", "gruneisen_parameter": 3.8, "slope_cm-1_per_GPa": 2.7, "kinetic_energy_and_motion": "Sr 71%, Gd 26%"}, {"frequency_cm-1": 71, "symmetry": "B1u", "allowed_in": "infrared", "gruneisen_parameter": 1.2, "slope_cm-1_per_GPa": 0.9, "kinetic_energy_and_motion": "Gd 61%, Sr 30%"}, {"frequency_cm-1": 72, "symmetry": "Au", "allowed_in": "neither Raman nor infrared", "gruneisen_parameter": 2.0, "slope_cm-1_per_GPa": 1.5, "kinetic_energy_and_motion": "Gd 85%"}, {"frequency_cm-1": 73, "symmetry": "B2u", "allowed_in": "infrared", "gruneisen_parameter": 4.4, "slope_cm-1_per_GPa": 3.2, "kinetic_energy_and_motion": "Gd 65%, Sr 33%"}, {"frequency_cm-1": 77, "symmetry": "B1g", "allowed_in": "Raman", "gruneisen_parameter": 2.0, "slope_cm-1_per_GPa": 1.5, "kinetic_energy_and_motion": "Gd 90%"}, {"frequency_cm-1": 80, "symmetry": "B3g", "allowed_in": "Raman", "gruneisen_parameter": 3.1, "slope_cm-1_per_GPa": 2.4, "kinetic_energy_and_motion": "Sr 67%, Gd 32%"}, {"frequency_cm-1": 85, "symmetry": "Au", "allowed_in": "neither Raman nor infrared", "gruneisen_parameter": 3.6, "slope_cm-1_per_GPa": 3.0, "kinetic_energy_and_motion": "Sr 80%, Gd 19%"}, {"frequency_cm-1": 85, "symmetry": "B3g", "allowed_in": "Raman", "gruneisen_parameter": 2.7, "slope_cm-1_per_GPa": 2.3, "kinetic_energy_and_motion": "Gd 66%, Sr 32%"}, {"frequency_cm-1": 87, "symmetry": "B2g", "allowed_in": "Raman", "gruneisen_parameter": 0.1, "slope_cm-1_per_GPa": 0.1, "kinetic_energy_and_motion": "Gd 67%, Sr 30%"}, {"frequency_cm-1": 91, "symmetry": "B3u", "allowed_in": "infrared", "gruneisen_parameter": 0.9, "slope_cm-1_per_GPa": 0.8, "kinetic_energy_and_motion": "Gd 60%, Sr 32%"}, {"frequency_cm-1": 95, "symmetry": "B2u", "allowed_in": "infrared", "gruneisen_parameter": 2.4, "slope_cm-1_per_GPa": 2.3, "kinetic_energy_and_motion": "Gd 52%, Sr 46%"}, {"frequency_cm-1": 97, "symmetry": "B3g", "allowed_in": "Raman", "gruneisen_parameter": 1.4, "slope_cm-1_per_GPa": 1.4, "kinetic_energy_and_motion": "Gd 95%"}, {"frequency_cm-1": 99, "symmetry": "Ag", "allowed_in": "Raman", "gruneisen_parameter": 3.4, "slope_cm-1_per_GPa": 3.3, "kinetic_energy_and_motion": "Sr 73%, Gd 17%"}, {"frequency_cm-1": 100, "symmetry": "B1u", "allowed_in": "infrared", "gruneisen_parameter": 0.4, "slope_cm-1_per_GPa": 0.4, "kinetic_energy_and_motion": "Gd 82%"}, {"frequency_cm-1": 107, "symmetry": "B1g", "allowed_in": "Raman", "gruneisen_parameter": 1.8, "slope_cm-1_per_GPa": 1.9, "kinetic_energy_and_motion": "Gd 75%, Sr 23%"}, {"frequency_cm-1": 109, "symmetry": "B2g", "allowed_in": "Raman", "gruneisen_parameter": 1.3, "slope_cm-1_per_GPa": 1.4, "kinetic_energy_and_motion": "Gd 79%, Sr 16%"}, {"frequency_cm-1": 118, "symmetry": "Ag", "allowed_in": "Raman", "gruneisen_parameter": 2.5, "slope_cm-1_per_GPa": 2.9, "kinetic_energy_and_motion": "Sr 60%, Gd 34%"}, {"frequency_cm-1": 120, "symmetry": "B1u", "allowed_in": "infrared", "gruneisen_parameter": 1.3, "slope_cm-1_per_GPa": 1.5, "kinetic_energy_and_motion": "Gd 78%, O 18%"}, {"frequency_cm-1": 126, "symmetry": "B3u", "allowed_in": "infrared", "gruneisen_parameter": 3.7, "slope_cm-1_per_GPa": 4.6, "kinetic_energy_and_motion": "Sr 42%, Gd 35%, O 23%"}, {"frequency_cm-1": 136, "symmetry": "B2g", "allowed_in": "Raman", "gruneisen_parameter": 2.2, "slope_cm-1_per_GPa": 3.0, "kinetic_energy_and_motion": "Sr 49%, O 36%"}, {"frequency_cm-1": 140, "symmetry": "Ag", "allowed_in": "Raman", "gruneisen_parameter": 1.9, "slope_cm-1_per_GPa": 2.6, "kinetic_energy_and_motion": "Gd 63%, O 36%"}, {"frequency_cm-1": 141, "symmetry": "B3u", "allowed_in": "infrared", "gruneisen_parameter": 1.9, "slope_cm-1_per_GPa": 2.6, "kinetic_energy_and_motion": "Gd 59%, Sr 23%, O 18%"}, {"frequency_cm-1": 157, "symmetry": "Ag", "allowed_in": "Raman", "gruneisen_parameter": 0.7, "slope_cm-1_per_GPa": 1.0, "kinetic_energy_and_motion": "Gd 89%"}, {"frequency_cm-1": 158, "symmetry": "B2g", "allowed_in": "Raman", "gruneisen_parameter": 1.8, "slope_cm-1_per_GPa": 2.8, "kinetic_energy_and_motion": "Gd 64%, O 33%"}, {"frequency_cm-1": 159, "symmetry": "B1u", "allowed_in": "infrared", "gruneisen_parameter": 2.1, "slope_cm-1_per_GPa": 3.3, "kinetic_energy_and_motion": "Sr 72%, Gd 18%"}, {"frequency_cm-1": 173, "symmetry": "B2g", "allowed_in": "Raman", "gruneisen_parameter": 0.97, "slope_cm-1_per_GPa": 1.7, "kinetic_energy_and_motion": "Sr 59%, Gd 32%"}, {"frequency_cm-1": 173, "symmetry": "B3u", "allowed_in": "infrared", "gruneisen_parameter": 1.46, "slope_cm-1_per_GPa": 2.5, "kinetic_energy_and_motion": "Sr 49%, Gd 38%"}, {"frequency_cm-1": 179, "symmetry": "B1u", "allowed_in": "infrared", "gruneisen_parameter": 2.4, "slope_cm-1_per_GPa": 4.2, "kinetic_energy_and_motion": "Sr 44%, O 35%, Gd 21%"}, {"frequency_cm-1": 185, "symmetry": "B2g", "allowed_in": "Raman", "gruneisen_parameter": 1.42, "slope_cm-1_per_GPa": 2.6, "kinetic_energy_and_motion": "Gd 54%, O 26%, Sr 20%"}, {"frequency_cm-1": 190, "symmetry": "B2g", "allowed_in": "Raman", "gruneisen_parameter": 1.1, "slope_cm-1_per_GPa": 2.1, "kinetic_energy_and_motion": "Gd 65%, Sr 19%, O 16%"}, {"frequency_cm-1": 190, "symmetry": "Ag", "allowed_in": "Raman", "gruneisen_parameter": 2.42, "slope_cm-1_per_GPa": 4.6, "kinetic_energy_and_motion": "Gd 41%, O 35%, Sr 24%"}, {"frequency_cm-1": 193, "symmetry": "B1u", "allowed_in": "infrared", "gruneisen_parameter": 1.58, "slope_cm-1_per_GPa": 3.0, "kinetic_energy_and_motion": "O 65%, Gd 19%, Sr 16%"}, {"frequency_cm-1": 210, "symmetry": "B3u", "allowed_in": "infrared", "gruneisen_parameter": 1.04, "slope_cm-1_per_GPa": 2.2, "kinetic_energy_and_motion": "O 47%, Gd 29%, Sr 24%"}, {"frequency_cm-1": 225, "symmetry": "Ag", "allowed_in": "Raman", "gruneisen_parameter": 0.64, "slope_cm-1_per_GPa": 1.4, "kinetic_energy_and_motion": "Gd 43%, O 35%, Sr 22%"}, {"frequency_cm-1": 234, "symmetry": "B2u", "allowed_in": "infrared", "gruneisen_parameter": 2.41, "slope_cm-1_per_GPa": 5.6, "kinetic_energy_and_motion": "O 88%; stretches Gd–O"}, {"frequency_cm-1": 241, "symmetry": "Au", "allowed_in": "neither Raman nor infrared", "gruneisen_parameter": 1.99, "slope_cm-1_per_GPa": 4.8, "kinetic_energy_and_motion": "O 94%; stretches Gd–O"}, {"frequency_cm-1": 254, "symmetry": "Au", "allowed_in": "neither Raman nor infrared", "gruneisen_parameter": 2.36, "slope_cm-1_per_GPa": 5.9, "kinetic_energy_and_motion": "O 94%; stretches Gd–O"}, {"frequency_cm-1": 256, "symmetry": "B3u", "allowed_in": "infrared", "gruneisen_parameter": 1.3, "slope_cm-1_per_GPa": 3.3, "kinetic_energy_and_motion": "O 90%; stretches Gd–O"}, {"frequency_cm-1": 256, "symmetry": "B2u", "allowed_in": "infrared", "gruneisen_parameter": 1.96, "slope_cm-1_per_GPa": 5.0, "kinetic_energy_and_motion": "O 98%; stretches Gd–O"}, {"frequency_cm-1": 261, "symmetry": "B1u", "allowed_in": "infrared", "gruneisen_parameter": 1.69, "slope_cm-1_per_GPa": 4.4, "kinetic_energy_and_motion": "O 79%, Gd 21%; stretches Gd–O"}, {"frequency_cm-1": 263, "symmetry": "B1g", "allowed_in": "Raman", "gruneisen_parameter": 1.93, "slope_cm-1_per_GPa": 5.0, "kinetic_energy_and_motion": "O 96%; stretches Gd–O"}, {"frequency_cm-1": 267, "symmetry": "B1u", "allowed_in": "infrared", "gruneisen_parameter": 0.99, "slope_cm-1_per_GPa": 2.6, "kinetic_energy_and_motion": "O 85%; stretches Gd–O"}, {"frequency_cm-1": 272, "symmetry": "B3g", "allowed_in": "Raman", "gruneisen_parameter": 1.99, "slope_cm-1_per_GPa": 5.4, "kinetic_energy_and_motion": "O 98%; stretches Gd–O"}, {"frequency_cm-1": 273, "symmetry": "B3u", "allowed_in": "infrared", "gruneisen_parameter": 1.71, "slope_cm-1_per_GPa": 4.6, "kinetic_energy_and_motion": "O 85%"}, {"frequency_cm-1": 274, "symmetry": "Ag", "allowed_in": "Raman", "gruneisen_parameter": 0.53, "slope_cm-1_per_GPa": 1.4, "kinetic_energy_and_motion": "O 71%, Gd 23%"}, {"frequency_cm-1": 284, "symmetry": "B3g", "allowed_in": "Raman", "gruneisen_parameter": 1.33, "slope_cm-1_per_GPa": 3.7, "kinetic_energy_and_motion": "O 99%; stretches Gd–O"}, {"frequency_cm-1": 289, "symmetry": "B1g", "allowed_in": "Raman", "gruneisen_parameter": 1.43, "slope_cm-1_per_GPa": 4.1, "kinetic_energy_and_motion": "O 99%; stretches Gd–O"}, {"frequency_cm-1": 290, "symmetry": "B2g", "allowed_in": "Raman", "gruneisen_parameter": 0.97, "slope_cm-1_per_GPa": 2.8, "kinetic_energy_and_motion": "O 94%; stretches Gd–O"}, {"frequency_cm-1": 311, "symmetry": "Ag", "allowed_in": "Raman", "gruneisen_parameter": 1.39, "slope_cm-1_per_GPa": 4.3, "kinetic_energy_and_motion": "O 96%; stretches Gd–O"}, {"frequency_cm-1": 315, "symmetry": "Au", "allowed_in": "neither Raman nor infrared", "gruneisen_parameter": 1.8, "slope_cm-1_per_GPa": 5.6, "kinetic_energy_and_motion": "O 99%; stretches Gd–O"}, {"frequency_cm-1": 319, "symmetry": "B2u", "allowed_in": "infrared", "gruneisen_parameter": 1.82, "slope_cm-1_per_GPa": 5.8, "kinetic_energy_and_motion": "O 100%; stretches Gd–O"}, {"frequency_cm-1": 329, "symmetry": "B2g", "allowed_in": "Raman", "gruneisen_parameter": 1.1, "slope_cm-1_per_GPa": 3.6, "kinetic_energy_and_motion": "O 98%; stretches Gd–O"}, {"frequency_cm-1": 330, "symmetry": "B3u", "allowed_in": "infrared", "gruneisen_parameter": 1.04, "slope_cm-1_per_GPa": 3.4, "kinetic_energy_and_motion": "O 92%; stretches Gd–O"}, {"frequency_cm-1": 339, "symmetry": "B3g", "allowed_in": "Raman", "gruneisen_parameter": 1.63, "slope_cm-1_per_GPa": 5.5, "kinetic_energy_and_motion": "O 100%; stretches Gd–O"}, {"frequency_cm-1": 342, "symmetry": "B1g", "allowed_in": "Raman", "gruneisen_parameter": 1.63, "slope_cm-1_per_GPa": 5.5, "kinetic_energy_and_motion": "O 100%; stretches Gd–O"}, {"frequency_cm-1": 343, "symmetry": "B1u", "allowed_in": "infrared", "gruneisen_parameter": 1.15, "slope_cm-1_per_GPa": 3.9, "kinetic_energy_and_motion": "O 92%; stretches Gd–O"}, {"frequency_cm-1": 361, "symmetry": "Ag", "allowed_in": "Raman", "gruneisen_parameter": 0.94, "slope_cm-1_per_GPa": 3.4, "kinetic_energy_and_motion": "O 95%"}, {"frequency_cm-1": 364, "symmetry": "B2g", "allowed_in": "Raman", "gruneisen_parameter": 1.07, "slope_cm-1_per_GPa": 3.9, "kinetic_energy_and_motion": "O 95%"}, {"frequency_cm-1": 390, "symmetry": "Ag", "allowed_in": "Raman", "gruneisen_parameter": 0.9, "slope_cm-1_per_GPa": 3.5, "kinetic_energy_and_motion": "O 98%; stretches Gd–O"}, {"frequency_cm-1": 393, "symmetry": "B1u", "allowed_in": "infrared", "gruneisen_parameter": 1.47, "slope_cm-1_per_GPa": 5.7, "kinetic_energy_and_motion": "O 99%; stretches Gd–O"}, {"frequency_cm-1": 404, "symmetry": "Ag", "allowed_in": "Raman", "gruneisen_parameter": 1.2, "slope_cm-1_per_GPa": 4.8, "kinetic_energy_and_motion": "O 99%; stretches Gd–O"}, {"frequency_cm-1": 408, "symmetry": "B3g", "allowed_in": "Raman", "gruneisen_parameter": 1.52, "slope_cm-1_per_GPa": 6.1, "kinetic_energy_and_motion": "O 97%; stretches Gd–O"}, {"frequency_cm-1": 409, "symmetry": "B1g", "allowed_in": "Raman", "gruneisen_parameter": 1.51, "slope_cm-1_per_GPa": 6.1, "kinetic_energy_and_motion": "O 97%; stretches Gd–O"}, {"frequency_cm-1": 410, "symmetry": "B2g", "allowed_in": "Raman", "gruneisen_parameter": 1.13, "slope_cm-1_per_GPa": 4.6, "kinetic_energy_and_motion": "O 98%; stretches Gd–O"}, {"frequency_cm-1": 410, "symmetry": "Au", "allowed_in": "neither Raman nor infrared", "gruneisen_parameter": 1.47, "slope_cm-1_per_GPa": 6.0, "kinetic_energy_and_motion": "O 98%; stretches Gd–O"}, {"frequency_cm-1": 411, "symmetry": "B2u", "allowed_in": "infrared", "gruneisen_parameter": 1.47, "slope_cm-1_per_GPa": 6.0, "kinetic_energy_and_motion": "O 98%; stretches Gd–O"}, {"frequency_cm-1": 414, "symmetry": "B3u", "allowed_in": "infrared", "gruneisen_parameter": 1.33, "slope_cm-1_per_GPa": 5.5, "kinetic_energy_and_motion": "O 99%; stretches Gd–O"}, {"frequency_cm-1": 450, "symmetry": "B1u", "allowed_in": "infrared", "gruneisen_parameter": 0.7, "slope_cm-1_per_GPa": 3.1, "kinetic_energy_and_motion": "O 93%"}, {"frequency_cm-1": 455, "symmetry": "B3u", "allowed_in": "infrared", "gruneisen_parameter": 0.92, "slope_cm-1_per_GPa": 4.2, "kinetic_energy_and_motion": "O 94%; stretches Gd–O"}, {"frequency_cm-1": 457, "symmetry": "Ag", "allowed_in": "Raman", "gruneisen_parameter": 0.98, "slope_cm-1_per_GPa": 4.4, "kinetic_energy_and_motion": "O 100%; stretches Gd–O"}, {"frequency_cm-1": 459, "symmetry": "B2g", "allowed_in": "Raman", "gruneisen_parameter": 0.94, "slope_cm-1_per_GPa": 4.2, "kinetic_energy_and_motion": "O 94%"}, {"frequency_cm-1": 519, "symmetry": "B3u", "allowed_in": "infrared", "gruneisen_parameter": 0.6, "slope_cm-1_per_GPa": 3.1, "kinetic_energy_and_motion": "O 92%; stretches Gd–O"}, {"frequency_cm-1": 526, "symmetry": "B1u", "allowed_in": "infrared", "gruneisen_parameter": 0.83, "slope_cm-1_per_GPa": 4.3, "kinetic_energy_and_motion": "O 97%; stretches Gd–O"}, {"frequency_cm-1": 536, "symmetry": "B2g", "allowed_in": "Raman", "gruneisen_parameter": 0.95, "slope_cm-1_per_GPa": 5.0, "kinetic_energy_and_motion": "O 95%; stretches Gd–O"}, {"frequency_cm-1": 574, "symmetry": "B3u", "allowed_in": "infrared", "gruneisen_parameter": 0.77, "slope_cm-1_per_GPa": 4.3, "kinetic_energy_and_motion": "O 99%; stretches Gd–O"}, {"frequency_cm-1": 582, "symmetry": "B1u", "allowed_in": "infrared", "gruneisen_parameter": 0.71, "slope_cm-1_per_GPa": 4.1, "kinetic_energy_and_motion": "O 97%; stretches Gd–O"}, {"frequency_cm-1": 589, "symmetry": "Ag", "allowed_in": "Raman", "gruneisen_parameter": 0.71, "slope_cm-1_per_GPa": 4.1, "kinetic_energy_and_motion": "O 98%; stretches Gd–O"}, {"frequency_cm-1": 601, "symmetry": "B2g", "allowed_in": "Raman", "gruneisen_parameter": 0.64, "slope_cm-1_per_GPa": 3.8, "kinetic_energy_and_motion": "O 96%; stretches Gd–O"}], "bulk_modulus_GPa": 101, "percent_change_of_axes_for_1_percent_of_volume": {"a": 0.57, "b": 0.13, "c": 0.31}}, "ground_state": {"method": "r²SCAN", "program": "dft", "energy_above_hull_meV_per_atom": 0, "magnetic_order": "antiferromagnetic"}, "notes_on_the_results": {"notes": ["A separate calculation of its harmonic spectrum, by frozen waves, found no imaginary mode at its own wavevectors."]}, "run_times": {"this_property": ["r²SCAN relaxation in a fixed cell, 8 runs (28 atoms, 108 k-points, spin-polarised): from 74 s (3 steps) to 2.8 min (5 steps) on 16 vCPUs (AMD EPYC), summing to 16 min.", "r²SCAN finite-difference Γ-point phonons with their ground state, 3 runs (28 atoms, 24 k-points, spin-polarised): 30 to 39 min each on 16 vCPUs (AMD EPYC), summing to 1.7 h.", "Together these used 31 vCPU-hours."]}}